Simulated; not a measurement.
{"formula": "La2N2S", "space_group": "C2/c", "property": "electric field gradients and quadrupole couplings", "method": {"name": "r²SCAN", "program": "dft", "known_error": "In our tests on 74 crystals, 83 quadrupole couplings of various elements lay typically 10% from the measured ones, and within 25% four times in five, though small ones can be far off."}, "notes": ["The gradients are for atoms at rest. Vzz is the tensor's principal value of largest size. A coupling is the size of eQVzz/h, for the isotope's tabulated quadrupole moment Q (Stone, IAEA, INDC(NDS)-0833, 2021)."], "caution": "Some of these results are doubtful; see the notes after them.", "values": {"sites": {"La": {"Vzz_1e21_V_per_m2": -10.6, "asymmetry": 0.85, "isotope": "139La", "quadrupole_coupling_size_MHz": 52.8, "highest_NQR_line_MHz": 10.4}, "N": {"Vzz_1e21_V_per_m2": 5.11, "asymmetry": 0.24, "Vzz_axis": "towards a neighbouring N", "isotope": "14N", "quadrupole_coupling_size_MHz": 2.52, "highest_NQR_line_MHz": 2.04}, "S": {"Vzz_1e21_V_per_m2": -1.17, "asymmetry": 0.49, "isotope": "33S", "quadrupole_coupling_size_MHz": 1.96, "highest_NQR_line_MHz": 1.02}}}, "structure": {"cell": {"a": 13.891, "b": 4.204, "c": 6.689, "beta": 101.44}, "sites": [["La", "8f", 0.1432, 0.2147, 0.146], ["N", "8f", 0.221, 0.366, 0.5303], ["S", "4e", 0, 0.7248, 0.25]], "relaxed_in": "r²SCAN", "starting_structure": "a calculated one from the Alexandria database"}, "ground_state": {"method": "r²SCAN", "program": "dft", "energy_above_hull_meV_per_atom": 0, "magnetic_order": "none"}, "notes_on_the_results": {"notes": ["By Löwdin's projections, N's p orbital along the axis of Vzz holds 1.11 electrons, and the two across it 1.42 each on average. These counts move charge from anions to cations, so they compare only between sites with like neighbours, and to about 0.03 electron. In our tests such counts followed large changes of a gradient, but not always those of about 10%.", "Where the asymmetry is near 1, Vzz's sign and axis say little.", "The remaining notes are on the crystal's structure and ground state.", "At its size, the gap in r²SCAN is typically 20 to 40% too narrow, by our tests, and can be under half the real one."]}, "run_times": {"this_property": ["r²SCAN single point with electric field gradients (10 atoms, 225 k-points): 11 s on 4 vCPUs (AMD EPYC).", "r²SCAN single point (10 atoms, 225 k-points): 16 s on 4 vCPUs (AMD EPYC).", "Together these used 1.8 vCPU-minutes."]}}